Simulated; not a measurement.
{"title": "Co-reactant's ligand exchange, on hydroxylated bixbyite In₂O₃(111), with 3.4 bridging OH per nm²: first GaEt₃ binds at O–H and loses Et as C₂H₆; and in this step H₂O replaces the grafted group's Et with OH, releasing C₂H₆", "sort": "co-reactant's ligand exchange", "process": "Steps of this sort occur in a co-reactant's half-cycle of atomic layer deposition. These molecules and this surface are one of many combinations that were calculated for comparison, and need not be a working process.", "equation": "O–GaEt₂* + H₂O → O–GaEt(OH)* + C₂H₆", "notation": "A star marks what is bound to the surface. The atoms before a grafted atom count the surface's hydrogens that its ligands have taken, and it may be bonded to more. Et is ethyl.", "surface": "hydroxylated bixbyite In₂O₃(111), with 3.4 bridging OH per nm², carrying the product of O–H* + GaEt₃ → O–GaEt₂* + C₂H₆. Its Ga atom is bonded to one O and one OH of the face's own", "molecules": ["GaEt₃, triethylgallium (TEGa)", "H₂O, water", "C₂H₆, ethane"], "series": [{"series": "on several surfaces: first GaEt₃ binds at X–H and loses Et as C₂H₆; and in this step H₂O replaces the grafted group's Et with OH, releasing C₂H₆", "what_changes": "the surface", "here": "hydroxylated bixbyite In₂O₃(111), with 3.4 bridging OH per nm²"}, {"series": "on hydroxylated bixbyite In₂O₃(111), with 3.4 bridging OH per nm²: first MEt₃ binds at O–H and loses Et as C₂H₆; and in this step H₂O replaces the grafted group's Et with OH, releasing C₂H₆", "what_changes": "the central atom M", "here": "Ga"}, {"series": "on hydroxylated bixbyite In₂O₃(111), with 3.4 bridging OH per nm²: first GaL₃ binds at O–H and loses L as HL; and in this step H₂O replaces the grafted group's L with OH, releasing HL", "what_changes": "the ligand L", "here": "Et"}], "method": {"slab": "The slab was cut from the bulk crystal, with 3 trilayers, of which the lowest is held. Water was split on it, at places that were sought with the learned potential PET-MAD and ranked in r²SCAN+rVV10. Its back has the same ending, which is held too. The cell has r²SCAN+rVV10's own lattice constants. For this record DFT relaxed all but the 49 held atoms of the slab's 152 (GaIn₄₈C₄H₂₁O₇₈), in a periodic cell of 14.32 by 14.32 Å at 120° (1.78 nm²) that is 27.5 Å high.", "dft": "Plane-wave PAW DFT in our DFT code, with a cutoff of 540 eV (around which the plane waves fade out), the Γ point alone, Gaussian smearing of 0.01 eV and a dipole correction. Each gas is one molecule in a box, at the same cutoff. Structures were converged on r²SCAN+rVV10's own forces, to 0.03 eV/Å unless a doubt says otherwise, by our optimiser, in which a learned potential only chooses the next point. Each energy is then a single point with a search for lower electronic states, magnetic ones included. The values in HSE06-D3(BJ), rev-vdW-DF2, RPBE and ωB97M-V are such single points on r²SCAN+rVV10's structures, and not those methods' own minima or saddles. RPBE has no dispersion term, so can put a state that dispersion binds, as it does a large adsorbed molecule, far too high.", "search": "Paths were searched with the potential PET-MAD (PET-MAD-S 1.6, learned from r²SCAN without spin), with D3(BJ) added. From 6 choices of reacting atoms it relaxed 262 poses with the bonds half made, tried to climb from 33 of them to saddles, and drove the bonds from 20 other starts, and found 28 paths, repeats included. The choices were of these sorts: at the grafted Ga, with the molecule's hydrogen going straight to the Et; at the grafted Ga, with the molecule's proton passed on by an OH bonded to three In; at the grafted Ga, with the molecule's proton passed on by an OH bonded to one Ga and one In. A second learned potential made 178 further searches for saddles and relaxed 200 poses of the adsorbed gas. The path that is given began as the second potential's proposal. 8 of the lowest paths were then tried in DFT. The record gives one that runs downhill from the gas if there is one, and otherwise the lowest, preferring those without side reactions. Each saddle has a negative curvature in DFT, and was followed down on both sides. A lower path, or another reaction altogether, may exist. Any barrier between the gas and the path's start wasn't searched for in DFT.", "zero_point_terms": "They are harmonic, from the vibrations of 17 atoms at and around the reacting bonds, with all the others held. Each is for r²SCAN+rVV10's own states, and needn't suit a method whose value is between others.", "warnings": "The optimiser's points go through the program's interface for dynamics, which can warn of a trajectory's energy whenever the search jumps to an unrelated structure. A real change of electronic state at a given structure shows against its single point, and is then listed as a doubt."}, "known_errors": ["This sort of step missed our check against measurements. Against 4 measured apparent activation energies, of silanes with silica's OH and of water with Al–CH₃, with zero-point terms added, r²SCAN+rVV10 was off by 0.27 eV on average (31% of their mean size), and too low in 2. On the same structures the error was 0.26 eV (30%) in HSE06-D3(BJ), 0.28 eV (33%) in rev-vdW-DF2, 0.48 eV (56%) in RPBE. Of 5 differences over 0.3 eV between those cases, r²SCAN+rVV10 had the right sign in 3, and was off by 0.45 eV (55%) on average. One reference was measured in supercritical CO₂, and one is our slope through two measured rates. No barrier of a metal precursor, or on a nitride, was checked. As a rough test of energies, one molecule's ligand exchanges in r²SCAN+rVV10 released this share of a whole cycle's measured heat, which includes the film's condensation: 72% for Al₂O₃.", "In 97 random steps of this kind, searched with one potential, a second search with twice the tries found a path more than 0.1 eV lower, or one with no barrier, in 16, where barriers averaged 0.9 eV. Three slower ones hadn't ended, and neither search can find a mechanism that wasn't among its routes.", "On our structures, mostly of non-metals, VASP's single points repeated 133 of r²SCAN+rVV10's barriers to 0.008 eV on average (1% of their mean size), and 159 reaction energies to 0.012 eV (1%). A finer k-mesh moved such values by under 0.01 eV on average (under 1%), and by 0.17 eV at most.", "Energies are electronic ones, extrapolated to no smearing, with no zero-point, thermal or entropy terms and no spin–orbit coupling. They hold for this slab and coverage, and the slab's size wasn't varied for this case."], "doubts": ["Some of these results are doubtful; see the notes after them."], "reacting_bonds": {"site_and_mechanism": "at the grafted Ga, with the molecule's hydrogen going straight to the Et", "bonds_to_form": ["H154–C147", "Ga138–O153"], "bonds_to_break": ["O153–H154", "Ga138–C147"]}, "outcome": "Two saddles were found on the path.", "values": [{"quantity": "barrier", "definition": "The energy of saddle 1 less that of the adsorbed complex. It's the path's largest rise from a minimum to a later saddle. The path itself starts 0.41 eV above the latter, and no barrier between those two was calculated.", "eV": {"r²SCAN+rVV10": 1.3, "HSE06-D3(BJ)": 1.36, "rev-vdW-DF2": 1.23, "RPBE": 1.14, "ωB97M-V": 1.49}, "agreement": "The slab's 4 methods with dispersion span 0.26 eV, or 20% of r²SCAN+rVV10's value.", "zero_point_term_to_add_eV": {"r²SCAN+rVV10": -0.15}}, {"quantity": "saddle's energy from the gas", "definition": "The energy of saddle 1 less that of the reactants apart. It's negative where the saddle lies below the gas's level.", "eV": {"r²SCAN+rVV10": 0.14, "HSE06-D3(BJ)": 0.32, "rev-vdW-DF2": 0.27, "RPBE": 0.72, "ωB97M-V": 0.4}, "agreement": "The slab's 4 methods with dispersion agree on the sign, and span 0.26 eV, or 186% of r²SCAN+rVV10's value. RPBE, without dispersion, has the same sign as r²SCAN+rVV10.", "zero_point_term_to_add_eV": {"r²SCAN+rVV10": -0.02}}, {"quantity": "reverse barrier", "definition": "The energy of saddle 1 less that of the path's end. It's the largest such rise on the way back from the path's end.", "eV": {"r²SCAN+rVV10": 1.34, "HSE06-D3(BJ)": 1.35, "rev-vdW-DF2": 1.28, "RPBE": 1.42, "ωB97M-V": 1.5}, "agreement": "The slab's 4 methods with dispersion span 0.22 eV, or 16% of r²SCAN+rVV10's value.", "zero_point_term_to_add_eV": {"r²SCAN+rVV10": -0.12}}, {"quantity": "adsorption energy", "definition": "The energy of the adsorbed complex less that of the reactants apart. It's negative where the gas binds, before it reacts. Only places near the reacting sites were searched.", "eV": {"r²SCAN+rVV10": -1.16, "HSE06-D3(BJ)": -1.04, "rev-vdW-DF2": -0.96, "RPBE": -0.42, "ωB97M-V": -1.09}, "agreement": "The slab's 4 methods with dispersion agree on the sign, and span 0.20 eV, or 17% of r²SCAN+rVV10's value. RPBE, without dispersion, has the same sign as r²SCAN+rVV10.", "zero_point_term_to_add_eV": {"r²SCAN+rVV10": 0.13}}, {"quantity": "reaction energy", "definition": "The energy of the products apart less that of the reactants apart. It's negative where the step releases energy. The surface after was relaxed from this path's end, and may not be in its lowest form.", "eV": {"r²SCAN+rVV10": -0.88, "HSE06-D3(BJ)": -0.7, "rev-vdW-DF2": -0.77, "RPBE": -0.91, "ωB97M-V": -0.77}, "agreement": "The slab's 4 methods with dispersion agree on the sign, and span 0.18 eV, or 20% of r²SCAN+rVV10's value. RPBE, without dispersion, has the same sign as r²SCAN+rVV10.", "zero_point_term_to_add_eV": {"r²SCAN+rVV10": 0.07}}, {"quantity": "reaction energy to the lowest product found", "definition": "The same equation's energy, to the lowest product of a separate search over sites and conformers, which a learned potential proposed and DFT relaxed. No path to that product was calculated. This case's series take this value. Its route or site, before it relaxed: at the grafted Ga, with the molecule's hydrogen going straight to the Et. In it Ga138 is bonded to O153, O128, O130 and C147; O153 is bonded to H155 and Ga138.", "eV": {"r²SCAN+rVV10": -1.19, "HSE06-D3(BJ)": -1.1, "rev-vdW-DF2": -1.17, "RPBE": -1.43, "ωB97M-V": -1.11}, "agreement": "The slab's 4 methods with dispersion agree on the sign, and span 0.09 eV, or 8% of r²SCAN+rVV10's value. RPBE, without dispersion, has the same sign as r²SCAN+rVV10."}, {"quantity": "reaction energy before anything leaves", "definition": "The energy of the path's end less that of the reactants apart.", "eV": {"r²SCAN+rVV10": -1.19, "HSE06-D3(BJ)": -1.03, "rev-vdW-DF2": -1.01, "RPBE": -0.7, "ωB97M-V": -1.1}, "agreement": "The slab's 4 methods with dispersion agree on the sign, and span 0.18 eV, or 15% of r²SCAN+rVV10's value. RPBE, without dispersion, has the same sign as r²SCAN+rVV10.", "zero_point_term_to_add_eV": {"r²SCAN+rVV10": 0.1}}, {"quantity": "desorption energy of what leaves", "definition": "The energy of the products apart less that of the path's end. It includes the surface's relaxation afterwards, and no barrier to it was searched for.", "eV": {"r²SCAN+rVV10": 0.31, "HSE06-D3(BJ)": 0.34, "rev-vdW-DF2": 0.24, "RPBE": -0.21, "ωB97M-V": 0.33}, "agreement": "The slab's 4 methods with dispersion agree on the sign, and span 0.10 eV, or 32% of r²SCAN+rVV10's value. RPBE, without dispersion, has the opposite sign to r²SCAN+rVV10.", "zero_point_term_to_add_eV": {"r²SCAN+rVV10": -0.03}}], "rate_constants": {"about": "log₁₀ of rates in s⁻¹ over one saddle at one site, by harmonic transition-state theory. Each takes its method's energies, and r²SCAN+rVV10's quantum vibrations of the atoms that the zero-point terms cover, with those under 50 cm⁻¹ raised to that. The spread is that of the methods with dispersion. It isn't the whole error, since tunnelling, other paths, anharmonic motion and the other atoms' entropy are left out. None is given where a barrier is too low for the theory, or from a molecule that the method binds by under 3kT. They haven't been checked against measurements, and aren't rates of growth or etching.", "tables": [{"of": "From the gas over saddle 1. It's for a free site and an ideal gas at 1 Torr, and holds while adsorbed molecules mostly desorb again. None is given where they would mostly fill the site.", "rates": [{"celsius": 200, "log10_per_second": {"r²SCAN+rVV10": null, "HSE06-D3(BJ)": -1.2, "rev-vdW-DF2": -0.6, "RPBE": -5.5, "ωB97M-V": -2.1}}, {"celsius": 300, "log10_per_second": {"r²SCAN+rVV10": 0.9, "HSE06-D3(BJ)": -0.7, "rev-vdW-DF2": -0.2, "RPBE": -4.2, "ωB97M-V": -1.4}, "spread_in_decades": 2.3}, {"celsius": 400, "log10_per_second": {"r²SCAN+rVV10": 1.0, "HSE06-D3(BJ)": -0.3, "rev-vdW-DF2": 0.1, "RPBE": -3.3, "ωB97M-V": -0.9}, "spread_in_decades": 1.9}]}, {"of": "From the adsorbed complex over saddle 1. The molecule can desorb instead, so this doesn't rank gases by how readily they react.", "rates": [{"celsius": 100, "log10_per_second": {"r²SCAN+rVV10": -2.8, "HSE06-D3(BJ)": -3.6, "rev-vdW-DF2": -1.9, "RPBE": -0.6, "ωB97M-V": -5.3}, "spread_in_decades": 3.4}, {"celsius": 200, "log10_per_second": {"r²SCAN+rVV10": 0.5, "HSE06-D3(BJ)": -0.1, "rev-vdW-DF2": 1.3, "RPBE": 2.3, "ωB97M-V": -1.4}, "spread_in_decades": 2.7}, {"celsius": 300, "log10_per_second": {"r²SCAN+rVV10": 2.7, "HSE06-D3(BJ)": 2.2, "rev-vdW-DF2": 3.3, "RPBE": 4.1, "ωB97M-V": 1.1}, "spread_in_decades": 2.2}, {"celsius": 400, "log10_per_second": {"r²SCAN+rVV10": 4.3, "HSE06-D3(BJ)": 3.8, "rev-vdW-DF2": 4.8, "RPBE": 5.5, "ωB97M-V": 2.9}, "spread_in_decades": 1.9}]}, {"of": "Backwards from the path's end over saddle 1. The molecule can desorb instead, so this doesn't rank gases by how readily they react.", "rates": [{"celsius": 100, "log10_per_second": {"r²SCAN+rVV10": -4.9, "HSE06-D3(BJ)": -5.1, "rev-vdW-DF2": -4.1, "RPBE": null, "ωB97M-V": -7.0}, "spread_in_decades": 2.9}, {"celsius": 200, "log10_per_second": {"r²SCAN+rVV10": -1.4, "HSE06-D3(BJ)": -1.6, "rev-vdW-DF2": -0.8, "RPBE": null, "ωB97M-V": -3.2}, "spread_in_decades": 2.4}, {"celsius": 300, "log10_per_second": {"r²SCAN+rVV10": 0.8, "HSE06-D3(BJ)": 0.6, "rev-vdW-DF2": 1.3, "RPBE": null, "ωB97M-V": -0.6}, "spread_in_decades": 1.9}, {"celsius": 400, "log10_per_second": {"r²SCAN+rVV10": 2.4, "HSE06-D3(BJ)": 2.2, "rev-vdW-DF2": 2.8, "RPBE": null, "ωB97M-V": 1.1}, "spread_in_decades": 1.7}]}]}, "notes": ["Where two minima follow each other on the path, the saddle between them wasn't located. They can differ in conformation or in bonding."], "states": {"about": "All of these are r²SCAN+rVV10's, unless a key names another method. An atom's number is its place in the cell, and a bonded neighbour is any atom within about 1.3 times the sum of the covalent radii, which at a saddle can be a mere contact. Energies count from the surface before the step, with any arriving gas far away. An imaginary wavenumber is from DFT's curvature along a direction that the optimiser's model gave, so its size is a lower limit. Stiff vibrations are the harmonic ones above 1300 cm⁻¹, of the atoms around the reacting bonds alone. A slab's gap and edges are those of the whole thin slab at its k-points, surface states and underside included, so they aren't the material's own. Where a molecule has no bound empty level, its LUMO is a state of its box. The dipole is the whole cell's, and is positive where its positive end is on top.", "in_order": [{"state": "the surface before the step", "is": "a minimum", "lengths_Å": {"Ga138–C147": 1.97}, "bonded_neighbours_Å": {"Ga138": "O128 1.93, O130 1.97, C147 1.97, C140 1.99", "C147": "H151 1.09, H152 1.09, C146 1.53, Ga138 1.97"}, "bader_charges_e": {"Ga138": 1.51, "C147": -0.35}, "gap_eV": {"r²SCAN+rVV10": 1.36, "HSE06-D3(BJ)": 2.19}, "band_edges_from_the_vacuum_eV": {"r²SCAN+rVV10": {"highest_filled": -5.7, "lowest_empty": -4.34}, "HSE06-D3(BJ)": {"highest_filled": -6.25, "lowest_empty": -4.06}}, "dipole_e_Å": -0.35}, {"state": "the arriving gas", "is": "a molecule of H₂O", "lengths_Å": {"O153–H154": 0.96}, "stiff_vibrations_per_cm": [1642, 3811, 3913], "bonded_neighbours_Å": {"O153": "H154 0.96, H155 0.96", "H154": "O153 0.96"}, "bader_charges_e": {"O153": -1.13, "H154": 0.57}, "homo_lumo_gap_eV": {"r²SCAN+rVV10": 7.22, "HSE06-D3(BJ)": 7.97}}, {"state": "the adsorbed complex", "is": "a minimum off the path, the lowest that was found with the gas whole, which may lie at another site", "energy_eV": -1.16, "lengths_Å": {"O153–H154": 1.0, "O153–In109": 2.28, "H154–O130": 1.65}, "bonded_neighbours_Å": {"In109": "O118 2.11, O95 2.15, O84 2.18, O122 2.23, O153 2.28, O99 2.28", "O130": "H137 0.97, Ga138 2.00, In115 2.25", "O153": "H155 0.97, H154 1.00, In109 2.28", "H154": "O153 1.00"}, "bader_charges_e": {"In109": 1.97, "O130": -1.27, "O153": -1.22, "H154": 0.65, "sum over the atoms from the gas": 0.02}, "gap_eV": {"r²SCAN+rVV10": 1.64, "HSE06-D3(BJ)": 2.47}, "dipole_e_Å": -0.17, "other_bonds_since_the_reactants": "In109–O153 formed"}, {"state": "the path's start", "is": "a minimum", "energy_eV": -0.75, "lengths_Å": {"H154–C147": 2.88, "Ga138–O153": 3.72, "O153–H154": 1.01, "Ga138–C147": 1.97}, "other_bonds_since_the_reactants": "In104–O153 formed"}, {"state": "saddle 1", "is": "a saddle", "energy_eV": 0.14, "lengths_Å": {"H154–C147": 1.35, "Ga138–O153": 3.17, "O153–H154": 1.33, "Ga138–C147": 2.16}, "angles_deg": {"O153–H154–C147": 164, "Ga138–C147–H154": 74, "H154–O153–Ga138": 35, "C147–Ga138–O153": 56}, "imaginary_wavenumber_per_cm": 1092, "bonded_neighbours_Å": {"Ga138": "O128 1.86, O130 1.90, C140 1.96, C147 2.16", "C147": "H151 1.10, H152 1.10, H154 1.35, C146 1.53, Ga138 2.16", "O153": "H155 0.96, In104 2.23", "H154": "C147 1.35"}, "bader_charges_e": {"Ga138": 1.61, "C147": -0.48, "O153": -1.21, "H154": 0.43}, "gap_eV": {"r²SCAN+rVV10": 1.77, "HSE06-D3(BJ)": 2.74}, "dipole_e_Å": 0.05, "other_bonds_since_the_reactants": "In104–O153 formed"}, {"state": "intermediate 1", "is": "a minimum", "energy_eV": -0.51, "lengths_Å": {"H154–C147": 1.1, "Ga138–O153": 3.59, "O153–H154": 2.48, "Ga138–C147": 2.74}, "other_bonds_since_the_reactants": "In104–O153 formed"}, {"state": "intermediate 2", "is": "a minimum", "energy_eV": -0.49, "lengths_Å": {"H154–C147": 1.09, "Ga138–O153": 3.31, "O153–H154": 4.04, "Ga138–C147": 4.35}, "other_bonds_since_the_reactants": "In104–O153 formed"}, {"state": "saddle 2", "is": "a saddle", "energy_eV": -0.46, "lengths_Å": {"H154–C147": 1.09, "Ga138–O153": 2.94, "O153–H154": 3.62, "Ga138–C147": 4.36}, "angles_deg": {"O153–H154–C147": 110, "Ga138–C147–H154": 35, "H154–O153–Ga138": 64, "C147–Ga138–O153": 66}, "imaginary_wavenumber_per_cm": 89, "bonded_neighbours_Å": {"Ga138": "O128 1.80, O130 1.84, C140 1.93", "C147": "H154 1.09, H152 1.09, H151 1.09, C146 1.52", "O153": "H155 0.96, In104 2.15", "H154": "C147 1.09"}, "bader_charges_e": {"Ga138": 1.6, "C147": 0.03, "O153": -1.25, "H154": 0.02}, "gap_eV": {"r²SCAN+rVV10": 1.75, "HSE06-D3(BJ)": 2.72}, "dipole_e_Å": 0.12, "other_bonds_since_the_reactants": "In104–O153 formed"}, {"state": "the path's end", "is": "a minimum", "energy_eV": -1.19, "lengths_Å": {"H154–C147": 1.09, "Ga138–O153": 1.9, "O153–H154": 3.56, "Ga138–C147": 4.31}, "bonded_neighbours_Å": {"Ga138": "O130 1.89, O153 1.90, O128 1.91, C140 1.95", "C147": "H151 1.09, H152 1.09, H154 1.09, C146 1.52", "O153": "H155 0.97, Ga138 1.90, In104 2.39", "H154": "C147 1.09"}, "bader_charges_e": {"Ga138": 1.69, "C147": 0.03, "O153": -1.27, "H154": 0.01}, "gap_eV": {"r²SCAN+rVV10": 1.75, "HSE06-D3(BJ)": 2.72}, "dipole_e_Å": -0.2, "other_bonds_since_the_reactants": "In104–O153 formed"}, {"state": "the surface after the step", "is": "a minimum", "lengths_Å": {"Ga138–O153": 1.89}, "stiff_vibrations_per_cm": [1450, 3037, 3080, 3524, 3825], "bonded_neighbours_Å": {"Ga138": "O130 1.89, O153 1.89, O128 1.91, C140 1.95", "O153": "H155 0.98, Ga138 1.89, In104 2.41"}, "bader_charges_e": {"Ga138": 1.69, "O153": -1.28}, "gap_eV": {"r²SCAN+rVV10": 1.74, "HSE06-D3(BJ)": 2.71}, "band_edges_from_the_vacuum_eV": {"r²SCAN+rVV10": {"highest_filled": -5.94, "lowest_empty": -4.19}, "HSE06-D3(BJ)": {"highest_filled": -6.63, "lowest_empty": -3.92}}, "dipole_e_Å": -0.2, "other_bonds_since_the_reactants": "In104–O153 formed"}, {"state": "the leaving gas", "is": "a molecule of C₂H₆", "lengths_Å": {"H154–C147": 1.09}, "bonded_neighbours_Å": {"C147": "H154 1.09, H151 1.09, H152 1.09, C146 1.52", "H154": "C147 1.09"}, "bader_charges_e": {"C147": 0.06, "H154": -0.02}, "homo_lumo_gap_eV": {"r²SCAN+rVV10": 8.37, "HSE06-D3(BJ)": 8.77}}]}, "structures": {"about": "Positions in Å of the reacting groups and the atoms that hold them, with the vacuum along +z. The slab is periodic in its plane, so two bonded atoms may be printed a cell apart. The minima and saddles are r²SCAN+rVV10's.", "the path's start": "In104 -12.26 9.10 13.95; O128 -8.72 11.39 15.31; O130 -11.07 11.97 16.49; Ga138 -9.30 11.41 17.14; C140 -8.47 12.92 18.12; C146 -10.23 9.44 19.11; C147 -9.31 9.58 17.89; H148 -9.95 10.13 19.91; H149 -11.27 9.66 18.85; H150 -10.20 8.43 19.53; H151 -9.54 8.83 17.13; H152 -8.28 9.36 18.18; O153 -12.21 9.24 16.31; H154 -11.39 8.69 16.11; H155 -12.80 8.70 16.84", "saddle 1": "In104 -12.21 9.12 14.07; O128 -8.76 11.35 15.35; O130 -11.19 12.15 16.39; Ga138 -9.60 11.33 17.02; C140 -8.72 12.35 18.44; C146 -10.47 9.05 18.95; C147 -9.97 9.26 17.53; H148 -10.29 9.92 19.59; H149 -11.55 8.86 18.96; H150 -9.99 8.19 19.43; H151 -10.08 8.37 16.90; H152 -8.87 9.34 17.51; O153 -12.22 9.75 16.21; H154 -11.03 9.67 16.80; H155 -12.89 9.36 16.77", "saddle 2": "In104 -12.22 9.14 14.12; O128 -8.72 11.33 15.42; O130 -11.18 12.08 16.39; Ga138 -9.73 11.07 16.89; C140 -9.35 10.30 18.62; C146 -11.59 7.05 18.07; C147 -10.11 6.83 17.82; H148 -11.78 8.02 18.54; H149 -12.15 7.04 17.13; H150 -12.02 6.28 18.72; H151 -9.91 5.85 17.39; H152 -9.53 6.89 18.75; O153 -12.31 9.88 16.13; H154 -9.71 7.56 17.12; H155 -13.01 9.53 16.68", "the path's end": "In104 -12.17 9.16 14.08; O128 -8.91 11.32 15.36; O130 -11.13 12.45 16.47; Ga138 -10.07 10.93 16.82; C140 -9.13 10.72 18.52; C146 -10.51 6.96 18.17; C147 -9.02 6.89 17.86; H148 -10.79 7.94 18.58; H149 -11.11 6.82 17.26; H150 -10.81 6.20 18.89; H151 -8.75 5.91 17.46; H152 -8.43 7.05 18.76; O153 -11.46 9.75 16.29; H154 -8.72 7.63 17.11; H155 -11.07 8.85 16.29"}, "notes_on_the_results": {"doubts": ["The path's start lies 0.41 eV above the adsorbed complex. No path up to it was converged, so a higher saddle may lie there. Or a much easier way may start from that complex.", "In the adsorbed complex, from which the barrier counts, the gas is bonded to In109 and not to the reacting site. By the saddle that hold has given way to In104–O153, and the value includes that change."]}, "run_times": ["search for the lowest product with the learned potential PET-MAD and D3(BJ), 2 runs (155 to 160 atoms): 468 to 571 s each on 16 vCPUs (AMD EPYC).", "first guesses at the step's saddles with the learned potential PET-MAD and D3(BJ), 2 runs (155 to 160 atoms): 759 to 783 s each on 16 vCPUs (AMD EPYC).", "relaxations with a learned potential, and not DFT, 3 runs (147 to 155 atoms): 42 to 62 s each on one shared H100.", "checks of the proposed structures with the learned potential PET-MAD and D3(BJ), 3 runs (155 to 160 atoms): 47 to 418 s each on 8 vCPUs (AMD EPYC, Intel Xeon).", "r²SCAN+rVV10 relaxation in our DFT code, with the learned potential PET-MAD choosing the steps, 18 runs (138 to 155 atoms): 48 to 303 s each on 16 vCPUs (AMD EPYC, Intel Xeon).", "r²SCAN+rVV10 single point in our DFT code, with a search for lower electronic states, 24 runs (138 to 155 atoms): 74 to 384 s each on 16 vCPUs (AMD EPYC, AMD EPYC 9755, Intel Xeon).", "r²SCAN+rVV10 relaxation of a molecule in our DFT code, with the learned potential PET-MAD choosing the steps, 4 runs (3 to 22 atoms): 12 to 38 s each on 8 vCPUs (AMD EPYC, Intel Xeon).", "r²SCAN+rVV10 single point of a molecule in our DFT code, with a search for lower electronic states, 4 runs (3 to 22 atoms): 15 to 35 s each on 8 vCPUs (AMD EPYC, Intel Xeon).", "search for the step's paths with the learned potential PET-MAD and D3(BJ) (155 atoms): 8,404 s on 16 vCPUs (Intel Xeon).", "searches for saddles and their ends with a learned potential, and not DFT, 3 runs (155 atoms): 32 to 558 s each on one shared H100.", "turning groups about their bonds, with no energies: 3 s on 4 vCPUs (Intel Xeon).", "r²SCAN+rVV10 search for saddles and their ends in our DFT code, with the learned potential PET-MAD choosing the steps (155 atoms): 4,429 s on 16 vCPUs (Intel Xeon).", "rev-vdW-DF2 single point in our DFT code, with a search for lower electronic states, 2 runs (147 to 152 atoms): 99 to 125 s each on 16 vCPUs (AMD EPYC, Intel Xeon).", "RPBE single point in our DFT code, with a search for lower electronic states, 2 runs (147 to 152 atoms): 65 to 68 s each on 16 vCPUs (AMD EPYC).", "HSE06-D3(BJ) single point in our DFT code, with a search for lower electronic states, 2 runs (147 to 152 atoms): 358 to 643 s each on 16 vCPUs (AMD EPYC).", "ωB97M-V single point in our DFT code, with a search for lower electronic states, 2 runs (147 to 152 atoms): 1,137 to 1,875 s each on 16 vCPUs (AMD EPYC).", "rev-vdW-DF2 single point of a molecule in our DFT code, with a search for lower electronic states, 2 runs (3 to 8 atoms): 11 to 17 s each on 8 vCPUs (AMD EPYC, AMD EPYC 9755).", "RPBE single point of a molecule in our DFT code, with a search for lower electronic states, 2 runs (3 to 8 atoms): 6 to 9 s each on 8 vCPUs (AMD EPYC, AMD EPYC 9755).", "HSE06-D3(BJ) single point of a molecule in our DFT code, with a search for lower electronic states, 2 runs (3 to 8 atoms): 12 to 19 s each on 8 vCPUs (AMD EPYC, AMD EPYC 9755).", "ωB97M-V single point of a molecule in our DFT code, with a search for lower electronic states, 2 runs (3 to 8 atoms): 34 to 61 s each on 8 vCPUs (AMD EPYC, AMD EPYC 9755).", "rev-vdW-DF2 single points on 5 structures in our DFT code, with a search for lower electronic states (155 atoms): 439 s on 16 vCPUs (AMD EPYC).", "RPBE single points on 5 structures in our DFT code, with a search for lower electronic states (155 atoms): 385 s on 16 vCPUs (AMD EPYC).", "HSE06-D3(BJ) single points on 5 structures in our DFT code, with a search for lower electronic states (155 atoms): 2,436 s on 16 vCPUs (AMD EPYC).", "ωB97M-V single points on 5 structures in our DFT code, with a search for lower electronic states (155 atoms): 6,619 s on 16 vCPUs (AMD EPYC).", "r²SCAN+rVV10 force constants by finite differences in our DFT code, 6 runs (147 to 155 atoms): 1,174 to 2,625 s each on 16 vCPUs (AMD EPYC, Intel Xeon).", "r²SCAN+rVV10 force constants by finite differences in our DFT code, 2 runs (3 to 8 atoms): 35 to 142 s each on 8 vCPUs (AMD EPYC, AMD EPYC 9755)."]}